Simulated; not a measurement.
{"formula": "HgTe", "space_group": "Fm-3m", "property": "optical response and colour of a metal", "method": {"name": "r²SCAN+rVV10", "program": "dft", "known_error": "In our tests on 21 metals, its reflectance near 633 nm missed the measured one by 4 percentage points in the median, but by 19 to 28 in copper, TiN and AuAl₂, and in an earlier test by 38 in VN."}, "notes": ["The spectrum is that of independent particles, without local fields or spin–orbit coupling. The free electrons' damping isn't calculated, but taken as 0.1 eV. The transitions between bands are smeared by 0.1 eV, and their lifetimes, which would smooth peaks and dips, are left out.", "A reflectance is a flat surface's at normal incidence, and the colour is that of its mirror reflection in daylight. They and ε are means over polarisations. The film is free-standing and has that mean ε, and the sunlight is AM1.5G. The sphere is far smaller than the wavelength, and a value for a range is a mean over photon energy.", "The lowest plasmon is taken as the first energy at which ε₁ rises through zero with an ε₂ under 2, or under 5 if that zero is sharp. The strongest peak of energy loss can lie far higher.", "The remaining notes are on the crystal's structure and ground state.", "A real form can lie above another if it is made at high pressure or temperature. DFT can also misrank two forms, as r²SCAN puts rutile above anatase, and hcp Co above bcc."], "structure": {"cell": {"a": 6.045}, "sites": [["Hg", "4a", 0, 0, 0], ["Te", "4b", 0.5, 0.5, 0.5]], "relaxed_in": "r²SCAN+rVV10", "starting_structure": "a calculated one from the Materials Project"}, "values": {"unscreened_plasma_energy_of_free_electrons_eV": 6.38, "lowest_plasmon_eV": 1.37, "interband_onset_eV": null, "width_of_clear_window_above_plasmon_eV": 0.0, "reflectance_percent": {"450 nm": 71, "550 nm": 62, "633 nm": 54, "650 nm": 53}, "permittivity_at_633_nm": {"ε1": 20, "ε2": 28}, "interband_ε2": {"0.5 eV": 5.5, "0.75 eV": 1.3, "1 eV": 2.2, "1.25 eV": 2.2, "1.5 eV": 2.6, "2 eV": 30, "3 eV": 13, "5 eV": 4.3}, "colour_CIELAB": {"L*": 82, "a*": -1, "b*": -8, "C*": 8}, "sunlight_absorbed_by_an_opaque_piece_percent": 38, "daylight_through_a_10_nm_film_percent": 11, "absorption_of_a_small_sphere_in_water_um2_per_um3": {"400 to 700 nm": 8.1, "700 to 1350 nm": 8.9}, "mean_interband_ε2_from_800_to_2500_nm": 2.2}, "ground_state": {"method": "r²SCAN+rVV10", "program": "dft", "energy_above_hull_meV_per_atom": 94, "magnetic_order": "none"}, "notes_on_the_results": {"notes": ["With the transitions between bands, the lowest plasmon lies at 1.37 eV, where the mean ε₁ rises through zero and ε₂, with the free electrons' part, is 3.8. With such a loss a zero counts only if its width is under a fifth of its energy, and this one's is 0.15 eV, which depends on the assumed damping.", "Up to 8 eV, the mean ε₂ of the transitions between bands has local peaks of 37 at 2.2 eV and 5.7 at 7.6 eV. It is already over 1 at 0.3 eV, the lowest energy that is looked at, so no onset is given. It is over 1 at the plasmon, so no clear window, in which it would stay under 1, opens there.", "Between 0.5 and 5 eV, a small sphere of it in water absorbs with its most prominent peak at 1.31 eV, where its cross-section for each volume is 34 μm² per μm³ and ε is −3.1 + 4.0i. By 5 eV that cross-section has risen further, to 124. The sphere's plasmon needs ε₁ near −3.5 and a small ε₂.", "The remaining notes are on the crystal's structure and ground state.", "The crystal lies 94 meV per atom above another structure of this formula, a measured one (COD 1537778) in space group F-43m."]}, "run_times": {"this_property": ["r²SCAN+rVV10 single point with independent-particle optics (2 atoms, 10×10×10 k-mesh, 16 empty bands): 55 s on 4 vCPUs (Intel Xeon)."]}}